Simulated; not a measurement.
{"formula": "Ca5V3O13", "space_group": "P6_3/m", "property": "pair of antisites", "of": {"defect": "Ca and V on each other's sites", "charge": 0}, "method": {"name": "r²SCAN supercell, relaxed in a fixed cell", "program": "dft", "known_error": "It wasn't checked against measurement; in our tests larger cells changed it by up to 0.52 eV, and may change it by more where the two atoms aren't neighbours or leave their sites."}, "notes": ["Only the neutral defect was calculated, though in a crystal with a gap a charged one may cost less.", "An element's sites are numbered in the order in which the structure lists them.", "The remaining notes are on the crystal's structure and ground state.", "Where the moments lie on non-metals, the gap in r²SCAN can be far narrower than a hybrid functional's.", "r²SCAN can choose the wrong magnetic order, or give one to a crystal that really has none."], "structure": {"cell": {"a": 9.872, "c": 6.879}, "sites": [["Ca", "4f", "1/3", "2/3", 0.0027], ["Ca", "6h", 0.2534, 0.0135, 0.25], ["V", "6h", 0.4037, 0.3733, 0.25], ["O", "2a", 0, 0, 0.25], ["O", "6h", 0.1649, 0.6642, 0.25], ["O", "6h", 0.5313, 0.1369, 0.25], ["O", "12i", 0.0884, 0.3396, 0.5545]], "relaxed_in": "r²SCAN", "starting_structure": "a calculated one from the Materials Project"}, "values": {"energy_to_exchange_two_nearby_atoms_eV": null}, "ground_state": {"method": "r²SCAN", "program": "dft", "energy_above_hull_meV_per_atom": 9, "magnetic_order": "antiferromagnetic"}, "notes_on_the_results": {"notes": ["Its energy isn't settled. Of the 67 atoms over 5.2 Å away, it moves 1 by more than the 0.5 Å that is allowed. The largest such move is O's 0.56 Å, so the supercell may be too small for it, or the crystal unstable. In a supercell of 126 atoms that repeats every 12.0 Å, the calculation gave 4.30 eV for the exchange of Ca2–V (3.09 Å). A lone swap's energy in this crystal may be very different, so nothing here counts as a value. A learned potential (PET-OMat) finds the crystal itself ready to distort, which may be its own error, so DFT started from the undistorted crystal. Other minima weren't looked for, and one may be lower.", "The remaining notes are on the crystal's structure and ground state.", "The crystal's relaxation began in space group P6_3 with 42 atoms in the primitive cell, and ended within 0.03 Å of the higher symmetry of space group P6_3/m."]}, "run_times": {"this_property": ["The learned potential PET-OMat, relaxations of a supercell with an antisite pair (126 atoms, 3 defect positions): 3.0 min on 16 vCPUs (Intel Xeon).", "r²SCAN relaxation in a fixed cell, 4 runs (126 atoms, 4 k-points, spin-polarised): from 3.3 min (8 steps) to 18 min (23 steps) on 16 vCPUs (Intel Xeon), summing to 47 min.", "r²SCAN single point, 6 runs (126 atoms, spin-polarised): from 77 s (4 k-points) to 14 min (3×3×3 k-mesh) on 16 vCPUs (Intel Xeon), summing to 24 min.", "r²SCAN single point (42 atoms, 81 k-points, spin-polarised): 4 s on one H100 GPU.", "r²SCAN single point (42 atoms, 12 k-points, spin-polarised): 30 s on 4 vCPUs (Intel Xeon 6975P-C).", "Together these used 20 vCPU-hours and 4 s of an H100.", "Its runs, timed or not, include those on the perfect crystal."]}}